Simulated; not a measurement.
{"formula": "Y6Zn5", "space_group": "Immm", "property": "relaxed structure and formation energy", "method": {"name": "r²SCAN", "program": "dft", "known_error": "On alloys and other crystals with few anions or none in our tests, it missed measured formation enthalpies by 0.05 eV per atom and volumes by 1.5% on average. Its competing phases and elements may have used any of our builds. Put on one zero, their energies agreed within 0.13 meV per atom in nine of ten, but about one magnetic run in fifty ended in another state."}, "notes": ["A learned potential took the relaxation's first steps, and DFT finished it. No distortion of lower symmetry was looked for, except any that an order of spins or orbitals brings, so the crystal may be unstable against one.", "The hull is built from a list of measured and predicted phases of these elements, in the same method. Most of those were relaxed by a learned potential and then loosely by DFT, which in a few left the potential's cell as it was.", "In our tests the cohesive energies of 22 transition metals missed by 0.4 eV per atom on average, and a compound carries its elements' errors in proportion.", "The states at the Fermi level are averaged over about 0.1 eV.", "A label such as Y1 counts that element's sites, in the structure's order.", "The formation energy is relative to hcp Y (ferromagnetic in r²SCAN, unlike the real metal; the moments lower that metal by about 40 meV per Y atom) and hcp Zn.", "Our list of phases has no other structure of this formula, so none was compared."], "caution": "Some of these results are doubtful; see the notes after them.", "structure": {"cell": {"a": 4.986, "b": 7.148, "c": 14.93}, "sites": [["Y", "4g", 0, 0.2506, 0], ["Y", "8l", 0, 0.2476, 0.3364], ["Zn", "2b", 0, 0.5, 0.5], ["Zn", "4i", 0, 0, 0.1698], ["Zn", "4j", 0.5, 0, 0.3281]], "relaxed_in": "r²SCAN", "before_relaxation": {"source": "a calculated one from the Alexandria database", "space_group": "Immm", "cell": {"a": 5.021, "b": 7.159, "c": 15.002}, "sites": [["Y", "4g", 0, 0.2509, 0], ["Y", "8l", 0, 0.2477, 0.3361], ["Zn", "2b", 0, 0.5, 0.5], ["Zn", "4i", 0, 0, 0.1688], ["Zn", "4j", 0.5, 0, 0.3282]]}}, "values": {"formation_energy_eV_per_atom": -0.285, "energy_above_hull_meV_per_atom": 69, "cohesive_energy_eV_per_atom": 3.2, "band_gap_eV": 0.0, "states_at_fermi_level_per_eV_per_atom": 1.08, "unenhanced_sommerfeld_coefficient_mJ_per_K2_per_mol_of_atoms": 2.55, "density_g_per_cm3": 5.37, "volume_Å3_per_atom": 24.19, "magnetic_order": "ferromagnetic", "kind_of_order_is_decided_in_this_method": false, "net_moment_μB_per_formula_unit": 0.33, "dimensions_of_bonding": 3, "is_polar": false, "nearest_neighbours_Å": {"Y–Zn": 3.04}, "neighbours": {"Y1": "6 Zn (2 at 3.07, 2 at 3.10 and 2 at 3.13 Å) and 6 Y (4 at 3.49, 1 at 3.57 and 1 at 3.58 Å)", "Y2": "7 Zn at 3.04 to 3.08 Å and 6 Y at 3.49 to 3.61 Å", "Zn1": "8 Y (4 at 3.04 and 4 at 3.07 Å) [cube]", "Zn2": "8 Y (2 at 3.05, 4 at 3.08 and 2 at 3.10 Å)", "Zn3": "8 Y (2 at 3.05, 4 at 3.06 and 2 at 3.13 Å)"}, "shortest_distances_of_other_pairs_Å": {"Zn–Zn": 3.44}, "lowest_mixture_of_other_formulas": [{"formula": "YZn", "space_group": "Pm-3m", "share_of_atoms": 0.727, "formation_energy_eV_per_atom": -0.385, "structure_is_from": "the Materials Project"}, {"formula": "Y2Zn", "space_group": "Pnma", "share_of_atoms": 0.273, "formation_energy_eV_per_atom": -0.273, "structure_is_from": "OQMD"}], "energy_above_that_mixture_meV_per_atom": 69}, "notes_on_the_results": {"notes": ["Its moments are too faint for the states to be ranked, so the kind of order isn't decided.", "The relaxed crystal is itself among the listed phases, one from Alexandria.", "DFT often gives a metal weak moments that the real one lacks, so this one's may not be real."]}, "run_times": {"relaxation_and_ground_state": ["The learned potential PET-MAD, first guess at the structure, which DFT may not use (11 atoms): 9 s on 4 vCPUs (AMD EPYC).", "r²SCAN single point, 9 runs (11 atoms): from 11 s (135 k-points, light settings) to 77 s (128 k-points, spin-polarised, light settings) on 4 vCPUs (Intel Xeon), summing to 7.3 min.", "r²SCAN single point, 3 runs (spin-polarised): from 19 s (11 atoms, 320 k-points) to 27 s (22 atoms, 64 k-points, light settings) on 16 vCPUs, summing to 72 s.", "r²SCAN relaxation, 2 runs (11 atoms, 144 k-points, spin-polarised, 5 steps): 15 to 46 s each on 16 vCPUs.", "r²SCAN single point with band energies (11 atoms, 320 k-points, bands at 162 k-points, spin-polarised): 25 s on 16 vCPUs (AMD EPYC).", "Together these used 72 vCPU-minutes."]}}